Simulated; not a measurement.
{"formula": "CaCu3Co4O12", "space_group": "Im-3", "property": "phonon spectrum", "method": {"name": "harmonic phonons by finite displacements in r²SCAN+U", "program": "The DFT code for the forces and phonopy 4.13 for the interpolation, with our own scripts for the force constants and sums", "known_error": "In our tests on crystals that r²SCAN makes magnetic metals, the highest optical frequency at Γ, without any longitudinal shift, was typically 4% from the measured one and at worst 19% (12 crystals), but it gave a stable ferromagnet (hcp Co) a large imaginary mode in two programs."}, "notes": ["The force constants are from frozen waves at 5 distinct wavevectors, on a superlattice that is at least 12 Å across.", "The k-mesh stands for a supercell 42 Å across, and not the 48 or more that we aim at in a metal, to keep within our limits on one calculation's memory and time.", "Its magnetic state has less symmetry than its space group, as has any distortion that comes with it, which can split modes, and where it makes two kinds of one named point, the softer is listed.", "The electrons are smeared by 0.15 eV, which weakens any anomaly that comes from the Fermi surface.", "The sums over the modes are given whether or not the crystal survives to each temperature, and leave out anharmonicity, thermal expansion, the electrons' part and the spins' part.", "The k-points can move a metal's low modes far: in our tests a denser mesh raised one by half in one metal, and made a large imaginary one real in another.", "The spectrum is that of this magnetic state, and weak moments that the real metal lacks could hide an instability.", "An instability that the Fermi surface causes between the calculated wavevectors could be missed, as could a weak one to a uniform strain.", "The Debye temperature is that of a Debye spectrum with the same mean frequency, and can lie far from the usual one, which rests on the sound waves.", "The dispersion's lines are in the reciprocal axes of the conventional cell, and run from Γ up to the wave that doubles the primitive cell. A point with * is interpolated, which is least sure for the lowest branches, and can make a real mode imaginary. The moments make some equivalent directions unlike. Each line is only one of those, and its indices don't say which.", "The remaining notes are on the crystal's structure and ground state.", "r²SCAN binds monovalent Cu in oxides too weakly against divalent Cu and the metal, by about 0.1 eV for each Cu atom in our test against measurement. So it makes Cu₂O unstable against CuO and Cu, though the real one is stable.", "r²SCAN+U can choose the wrong magnetic order, or give one to a crystal that really has none."], "caution": "Some of these results are doubtful; see the notes after them.", "structure": {"cell": {"a": 7.089}, "sites": [["Ca", "2a", 0, 0, 0], ["Cu", "6b", 0, 0.5, 0.5], ["Co", "8c", 0.25, 0.25, 0.25], ["O", "24g", 0, 0.1751, 0.3095]], "relaxed_in": "r²SCAN+U (U = 2.3 eV on Co)", "starting_structure": "a calculated one from the Materials Project"}, "values": {"has_imaginary_modes": false, "highest_frequency_cm-1": 701, "optical_frequencies_at_gamma_cm-1": [180, 180, 181, 183, 192, 196, 197, 210, 211, 212, 212, 215, 247, 251, 253, 289, 290, 291, 320, 324, 325, 328, 337, 345, 347, 348, 380, 381, 382, 413, 414, 415, 444, 545, 549, 552, 553, 566, 566, 585, 597, 604, 607, 612, 612, 615, 616, 618, 619, 642, 645, 690, 690, 692, 700, 700, 701], "frequencies_at_zone_boundary_cm-1": {"N": [131, 132, 133, 149, 177, 182, 188, 189, 194, 198, 200, 206, 209, 219, 224, 254, 264, 278, 278, 282, 287, 299, 310, 310, 312, 318, 349, 349, 355, 367, 373, 382, 389, 389, 401, 434, 548, 553, 556, 558, 572, 581, 584, 585, 591, 596, 597, 610, 613, 615, 635, 641, 649, 653, 656, 676, 677, 680, 683, 695], "H": [150, 156, 156, 164, 181, 182, 199, 200, 200, 207, 213, 218, 220, 221, 221, 222, 223, 224, 266, 272, 275, 290, 298, 306, 308, 331, 332, 358, 360, 361, 372, 378, 386, 394, 399, 451, 568, 571, 571, 575, 575, 577, 584, 589, 590, 593, 598, 625, 625, 626, 626, 630, 646, 651, 654, 664, 670, 670, 670, 671]}, "dispersion_cm-1": {"(ζ, 0, 0)": {"ζ = 0": [0, 0, 0, 180, 180, 181, 183, 192, 196, 197, 210, 211, 212, 212, 215, 247, 251, 253, 289, 290, 291, 320, 324, 325, 328, 337, 345, 347, 348, 380, 381, 382, 413, 414, 415, 444, 545, 549, 552, 553, 566, 566, 585, 597, 604, 607, 612, 612, 615, 616, 618, 619, 642, 645, 690, 691, 692, 700, 700, 701], "ζ = 1/2*": [96, 101, 166, 175, 175, 179, 179, 181, 192, 193, 199, 203, 211, 219, 223, 240, 266, 267, 275, 286, 297, 298, 304, 307, 327, 341, 343, 350, 355, 357, 362, 369, 398, 399, 407, 439, 545, 560, 560, 562, 572, 573, 576, 586, 588, 591, 604, 608, 619, 623, 625, 631, 646, 654, 664, 675, 682, 683, 685, 689], "ζ = 1": [150, 156, 156, 164, 181, 182, 199, 200, 200, 207, 213, 218, 220, 221, 221, 222, 223, 224, 266, 272, 275, 290, 298, 306, 308, 331, 332, 358, 360, 361, 372, 378, 386, 394, 399, 451, 568, 571, 571, 575, 575, 577, 584, 589, 590, 593, 598, 625, 625, 626, 626, 630, 646, 651, 654, 664, 670, 670, 670, 671]}, "(ζ, ζ, 0)": {"ζ = 0": [0, 0, 0, 180, 180, 181, 183, 192, 196, 197, 210, 211, 212, 212, 215, 247, 251, 253, 289, 290, 291, 320, 324, 325, 328, 337, 345, 347, 348, 380, 381, 382, 413, 414, 415, 444, 545, 549, 552, 553, 566, 566, 585, 597, 604, 607, 612, 612, 615, 616, 618, 619, 642, 645, 690, 691, 692, 700, 700, 701], "ζ = 1/4*": [71, 72, 123, 168, 177, 182, 185, 187, 192, 196, 204, 207, 208, 210, 216, 258, 261, 270, 277, 288, 295, 305, 314, 323, 329, 333, 343, 352, 355, 364, 370, 374, 402, 405, 407, 439, 547, 547, 552, 558, 566, 573, 578, 588, 590, 597, 604, 612, 615, 617, 624, 625, 646, 647, 682, 684, 684, 690, 692, 697], "ζ = 1/2": [132, 132, 133, 150, 177, 181, 186, 189, 194, 201, 205, 206, 210, 218, 218, 254, 271, 277, 279, 280, 289, 291, 307, 310, 317, 319, 336, 347, 358, 365, 373, 381, 386, 389, 399, 435, 542, 551, 552, 563, 566, 568, 576, 579, 585, 596, 601, 612, 612, 615, 626, 641, 649, 654, 657, 675, 678, 678, 683, 695]}, "(ζ, ζ, ζ)": {"ζ = 0": [0, 0, 0, 180, 180, 181, 183, 192, 196, 197, 210, 211, 212, 212, 215, 247, 251, 253, 289, 290, 291, 320, 324, 325, 328, 337, 345, 347, 348, 380, 381, 382, 413, 414, 415, 444, 545, 549, 552, 553, 566, 566, 585, 597, 604, 607, 612, 612, 615, 616, 618, 619, 642, 645, 690, 691, 692, 700, 700, 701], "ζ = 1/2*": [146, 152, 157, 159, 163, 169, 169, 169, 192, 197, 197, 213, 215, 222, 224, 266, 279, 279, 281, 291, 293, 296, 301, 307, 322, 327, 327, 351, 356, 359, 372, 376, 386, 393, 397, 425, 541, 551, 552, 558, 562, 573, 586, 588, 589, 596, 597, 598, 612, 613, 614, 652, 653, 654, 658, 676, 677, 677, 684, 686], "ζ = 1": [150, 156, 156, 164, 181, 182, 199, 200, 200, 207, 213, 218, 220, 221, 221, 222, 223, 224, 266, 272, 275, 290, 298, 306, 308, 331, 332, 358, 360, 361, 372, 378, 386, 394, 399, 451, 568, 571, 571, 575, 575, 577, 584, 589, 590, 593, 598, 625, 625, 626, 626, 630, 646, 651, 654, 664, 670, 670, 670, 671]}}, "density_of_states": {"bin_width_cm-1": 40, "percent_of_modes": [0, 0, 1, 3, 12, 8, 7, 9, 8, 8, 3, 0, 0, 4, 13, 9, 9, 5]}, "mean_frequency_cm-1": 408, "mean_frequency_by_element_cm-1": {"Ca": 202, "Cu": 280, "Co": 322, "O": 487}, "debye_temperature_of_the_mean_frequency_K": 783, "widest_gap_cm-1": 90, "branch_groups": [{"branches": 35, "range_cm-1": [0, 415], "kinetic_energy_percent": {"O": 39, "Co": 30, "Cu": 23}}, {"branches": 1, "range_cm-1": [425, 451], "kinetic_energy_percent": {"O": 79, "Co": 18}}, {"branches": 24, "range_cm-1": [541, 701], "kinetic_energy_percent": {"O": 90}}], "zero_point_energy_meV_per_atom": 75.9, "vibrational_free_energy_meV_per_atom": {"50 K": 76, "100 K": 75, "200 K": 69, "298 K": 57, "600 K": -15, "1000 K": -165}, "vibrational_entropy_J_per_K_mol_atoms": {"50 K": 0.4, "100 K": 2.5, "200 K": 8.9, "298 K": 15.2, "600 K": 29.7, "1000 K": 41.7}, "isochoric_heat_capacity_J_per_K_mol_atoms": {"50 K": 1.2, "100 K": 5.6, "200 K": 13.4, "298 K": 17.9, "600 K": 22.7, "1000 K": 24.1}, "isochoric_specific_heat_at_298_K_J_per_g_K": 0.544, "mean_on_site_force_constant_N_per_m": {"Ca": 102, "Cu": 381, "Co": 412, "O": 251}, "rms_displacement_along_one_axis_at_298_K_Å": {"Ca": 0.076, "Cu": 0.055, "Co": 0.049, "O": 0.07}, "rms_displacement_along_one_axis_at_0_K_Å": {"Ca": 0.047, "Cu": 0.035, "Co": 0.033, "O": 0.052}}, "ground_state": {"method": "r²SCAN+U", "program": "dft", "energy_above_hull_meV_per_atom": 47, "magnetic_order": "ferromagnetic"}, "notes_on_the_results": {"notes": ["The zone's boundary is listed only where a wave doubles the cell. The softest mode there has 39% of its kinetic energy on O, 30% on Co, 18% on Ca and 12% on Cu, and moves the atoms mostly across the wavevector. Ca moves furthest.", "It's calculated as a metal, without LO–TO splitting, so if the real crystal has a gap, the top of each band of modes may be too low.", "The forces are those of its calculated ferromagnetic order at 0 K.", "The remaining notes are on the crystal's structure and ground state.", "One compound that might be among its lowest competing phases, Cu₅Co₁₉O₃₂ (structure by analogy, space group R3m, with 56 atoms in its primitive cell), went uncalculated, so the energy above the hull may be too low.", "In its magnetic order, a distortion strains the crystal by up to 0.2%, which is averaged out in the structure that is given.", "The ground state's Fermi level lies about 0.2 eV below a gap of about 0.5 eV, with 1 hole between them for every 20 atoms.", "The crystal comes out as a metal with its U, which suits insulators: a U favours moments, and an order of charges or orbitals that would open a gap can be missed."]}, "run_times": {"this_property": ["r²SCAN+U single point, 86 runs (spin-polarised): from 48 s (20 atoms, 360 k-points) to 15 min (40 atoms, 180 k-points) on 16 vCPUs, summing to 11 h.", "phonopy, phonon spectrum and thermal properties from given force constants (20 atoms): 2 s on 4 vCPUs (Intel Xeon).", "phonopy, phonon density of states from given force constants (20 atoms): 2 s on 4 vCPUs (Intel Xeon).", "phonopy, phonon dispersion from given force constants (20 atoms): 2 s on 4 vCPUs (Intel Xeon).", "Together these used 174 vCPU-hours."]}}